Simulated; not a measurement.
{"formula": "Sr2YNbO6", "space_group": "Fm-3m", "property": "effective masses", "method": {"name": "r²SCAN without spin–orbit coupling or phonons, as the bare bands' conductivity masses, averaged over each edge's carriers at 300 K", "program": "The DFT code and BoltzTraP2 26.3.1", "known_error": "In our tests against HSE06 with spin–orbit coupling, r²SCAN's mean masses were 8% off for the electrons of 12 semiconductors and 13% off for the holes of nine, which were mostly too light."}, "notes": ["The distance to the next band is the least at one k-point, among the states within 0.1 eV of the edge.", "The remaining notes are on the crystal's structure and ground state.", "In a wide-gap oxide of Ti, V, Nb, Ta, Mo or W, the gap in r²SCAN is typically 0 to 15% below the measured edge of absorption, by our tests."], "structure": {"cell": {"a": 8.344}, "sites": [["Sr", "8c", 0.25, 0.25, 0.25], ["Y", "4a", 0, 0, 0], ["Nb", "4b", 0.5, 0.5, 0.5], ["O", "24e", 0.263, 0, 0]], "relaxed_in": "r²SCAN", "starting_structure": "a calculated one from the Materials Project"}, "values": {"electron_mass_mₑ": 0.75, "electron_density_of_states_mass_mₑ": 2.9, "effective_density_of_conduction_states_at_300_K_per_cm3": 1.3e+20, "conduction_bottom_at": "Γ", "distance_to_the_next_conduction_band_eV": 0.0, "hole_mass_mₑ": 2.1, "hole_density_of_states_mass_mₑ": 6.2, "effective_density_of_valence_states_at_300_K_per_cm3": 3.9e+20, "valence_top_at": "Γ", "distance_to_the_next_valence_band_eV": 0.0}, "ground_state": {"method": "r²SCAN", "program": "dft", "energy_above_hull_meV_per_atom": 69, "magnetic_order": "none"}, "notes_on_the_results": {"notes": ["Three bands meet at the conduction bottom, to within 5 meV.", "Three bands meet at the valence top, to within 5 meV.", "The remaining notes are on the crystal's structure and ground state.", "The crystal lies 69 meV per atom above another structure of this formula, a measured one (COD 2100265) in space group P2_1/c."]}, "run_times": {"this_property": ["r²SCAN single point with band energies, 4 runs (10 atoms, 4×4×4 k-mesh): from 7 s (bands at 1 k-point) to 39 s (bands at 104 k-points) on 4 vCPUs (Intel Xeon), summing to 77 s.", "r²SCAN single point with band energies, 3 runs (10 atoms, 4×4×4 k-mesh): from 7 s (bands at 171 k-points) to 8 s (bands at 320 k-points) on 16 vCPUs (AMD EPYC), summing to 22 s.", "BoltzTraP2, band interpolation and Boltzmann transport (10 atoms, 9 bands, 336 irreducible k-points): 13 s on 4 vCPUs (AMD EPYC).", "Together these used 12 vCPU-minutes."]}}